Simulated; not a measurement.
{"formula": "ZnIn2Se2S2", "space_group": "P1", "property": "point defect", "of": {"defect": "Fe on Zn's site"}, "method": {"name": "HSE06 supercell at one k-point, with the atoms held where r²SCAN+rVV10 left them after a search in PBEsol, and corrected for its size", "program": "VASP 6.6.1, with our DFT code for the band gap and the permittivities, and pydefect 0.10.1 for the correction", "known_error": "Twelve levels of V to Ni in five semiconductors, none an oxide or halide, lay 0.2 eV too near the valence band on average and up to 0.75."}, "notes": ["Charges from +4 to −4 were calculated, in a supercell of 49 atoms whose images lie 10.5 Å apart. There, at one mean-value k-point, away from Γ, VASP relaxed 52 defect structures with PBEsol, and then, with r²SCAN+rVV10, the best at each charge that the defect held. A relaxation stops, often at its first step in the second functional, once it is predicted to gain under 4 meV more in the first or 8 meV in the second, and that gain is counted. One that runs out of steps may have up to 50 meV left. The size correction (after Kumagai and Oba) uses a static permittivity of 9.3 to 10.2 by axis.", "VASP then ran HSE06 on four of the defect's structures and on the perfect cell, with the atoms held. Those are the states that were stable in r²SCAN or might become so, with any other spin that lay lowest in PBEsol but that neither of the two could hold, and the hybrid hasn't tested any other charge. The valence-band top is the perfect cell's highest level, moved by r²SCAN's step from its k-point to the true top, and the gap of 2.2 eV is HSE06's by our DFT code.", "Where Fe has a partly filled d or f shell, its levels are less sure, since its structures and spins come from semilocal functionals, and a hybrid too can misplace such a shell.", "An electron that might trap itself beside it wasn't sought. Only the nearest neighbours are listed, so longer bonds may be left out.", "The remaining notes are on the crystal's structure and ground state.", "The gap in r²SCAN+rVV10 is typically 20 to 30% too narrow, by our tests."], "values": {"host_band_gap_eV": 2.18, "stable_charges": [1, 0], "transition_levels": [{"charges": "+1/0", "above_valence_band_eV": 0.49, "below_conduction_band_eV": 1.69}]}, "structure": {"cell": {"a": 5.554, "b": 5.603, "c": 6.878, "alpha": 113.34, "beta": 113.83, "gamma": 89.97}, "sites": [["Zn", "1a", 0, 0, 0], ["In", "1a", 0.5019, 0.4864, 0.0034], ["In", "1a", 0.7421, 0.2404, 0.5018], ["Se", "1a", 0.1322, 0.6447, 0.7328], ["Se", "1a", 0.9236, 0.8591, 0.2698], ["S", "1a", 0.3499, 0.3689, 0.2528], ["S", "1a", 0.6189, 0.0925, 0.7507]], "relaxed_in": "r²SCAN+rVV10", "starting_structure": "a calculated one from the Open Quantum Materials Database"}, "ground_state": {"method": "r²SCAN+rVV10", "program": "our DFT code", "energy_above_hull_meV_per_atom": 18, "magnetic_order": "none"}, "notes_on_the_results": {"notes": ["As the Fermi level rises through the gap, the defect's charge goes from +1 to 0. (+1/0) lies 0.49 eV above the valence-band top and 1.69 eV below the conduction-band bottom. No negative state was found to be stable in the gap.", "Counting from the valence-band top, the study from r²SCAN+rVV10's energies, in the same gap, has (+1/0) at 0.85 eV.", "At a charge of 0, with four unpaired electrons and 95% of the atoms' spin on one Fe, it has 2 S at 2.30 Å and 2 Se at 2.45 Å, where Zn had 2 S at 2.34 Å and 2 Se at 2.46 Å. At a charge of +1, with five unpaired electrons and 86% of the atoms' spin on one Fe, it has 2 S at 2.27 Å and 2 Se at 2.42 Å, where Zn had 2 S at 2.34 Å and 2 Se at 2.46 Å.", "In HSE06 some of the charge is in a band at a charge of +3, so that state is left out."]}, "run_times": {"this_property": ["Our DFT code, r²SCAN single point (7 atoms, 4×4×4 k-mesh): 13 s on 4 vCPUs (AMD EPYC).", "Our DFT code, r²SCAN single point (7 atoms, 294 k-points): 16 s on 16 vCPUs (AMD EPYC).", "Our DFT code, r²SCAN single point with band energies (7 atoms, 4×4×4 k-mesh, bands at 202 k-points): 14 s on 16 vCPUs (AMD EPYC).", "Our DFT code, r²SCAN single point with band energies (7 atoms, 4×4×4 k-mesh, bands at 7 k-points): 12 s on 4 vCPUs (AMD EPYC).", "Our DFT code, HSE06 single point (7 atoms, 4×4×4 k-mesh): 50 s on 16 vCPUs (AMD EPYC).", "Our DFT code, r²SCAN single point with band energies (7 atoms, 150 k-points, bands at 4 k-points): 27 s on 4 vCPUs (Intel Xeon).", "Our DFT code, r²SCAN DFPT Γ-point phonons, permittivity and Born charges with their ground state (7 atoms, 96 k-points, 294-point k-mesh for the density and further k-points of its own for the field's response): 85 s on 16 vCPUs (AMD EPYC).", "pydefect, finite-size charge corrections, 63 runs: 2 to 3 s each on 4 vCPUs, summing to 2.5 min.", "Its runs, timed or not, include those on the perfect crystal, and the semilocal search for the defect's structures."]}}